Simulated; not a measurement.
{"formula": "ZrTaGaC", "space_group": "P-6m2", "property": "Bader charges", "method": {"name": "r²SCAN, with Bader's analysis of the density", "program": "our DFT code", "known_error": "In our tests on over 100 crystals, our DFT code's and VASP's mean charges of an element differed by 0.01 e in the median, and by about 0.3 e at most, in perchlorates, where our DFT code's match a calculation with all the electrons."}, "notes": ["Sites are numbered by element in the order of the structure's list, and are given only where an element's atoms differ by 0.05 e or more.", "A Bader charge is not an oxidation state: in a salt it's usually smaller, and in an alloy it also counts how the atoms share the space.", "Our own script averages the atoms' charges, and gives any maximum of the density on a bond between two like atoms of a non-metal or metalloid to those atoms.", "Electrons between the atoms, as in an electride, count as an atom's unless the density has a maximum there.", "The values leave out spin–orbit coupling."], "structure": {"cell": {"a": 3.204, "c": 13.848}, "sites": [["Zr", "2g", 0, 0, 0.3348], ["Ta", "2h", "1/3", "2/3", 0.153], ["Ga", "1a", 0, 0, 0], ["Ga", "1d", "1/3", "2/3", 0.5], ["C", "2i", "2/3", "1/3", 0.2383]], "relaxed_in": "r²SCAN", "starting_structure": "a calculated one from the Open Quantum Materials Database"}, "values": {"mean_charges_e": {"Zr": 1.57, "Ta": 1.41, "Ga": -0.9, "C": -2.07}, "charges_of_unlike_sites_e": {"Ga1": -0.74, "Ga2": -1.07}, "mean_basin_volumes_Å3": {"Zr": 13.6, "Ta": 14.1, "Ga": 21.3, "C": 12.5}}, "ground_state": {"method": "r²SCAN", "program": "our DFT code", "energy_above_hull_meV_per_atom": 46, "magnetic_order": "none"}, "run_times": {"this_property": ["Our DFT code, r²SCAN single point with Bader charges (8 atoms, 900 k-points): 45 s on 4 vCPUs (Intel Xeon)."]}}